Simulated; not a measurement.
{"formula": "NbSe2Cl2", "space_group": "P-1", "property": "point defect", "of": {"defect": "Se vacancy", "site": ["Se", "2i", 0.2684, 0.4539, 0.1455]}, "method": {"name": "DD-RSH-CAM supercell at one k-point, with the atoms held where r²SCAN+rVV10 left them after a search in PBEsol, and corrected for its size", "program": "VASP 6.6.1, with our DFT code for the band gap and the permittivities, and pydefect 0.10.1 for the correction", "known_error": "Seven anion vacancies' levels were 0.2 eV from measured ones on average."}, "notes": ["Charges from +2 to −2 were calculated, in a supercell of 50 atoms whose images lie 10.3 Å apart. There, at one mean-value k-point, away from Γ, VASP relaxed twelve defect structures with PBEsol, and then, with r²SCAN+rVV10, the best at each charge that the defect held. A relaxation stops, often at its first step in the second functional, once it is predicted to gain under 4 meV more in the first or 8 meV in the second, and that gain is counted. One that runs out of steps may have up to 50 meV left. The size correction (after Kumagai and Oba) uses a static permittivity of 4.8 to 8.5 by axis. Of two sites it is on the one that is lowest at a charge of 0, by 0.00 eV in PBEsol. Its other charges were started only there, and on another site its levels may differ.", "VASP then ran DD-RSH-CAM on three of the defect's structures and on the perfect cell, with the atoms held. Those are the states that were stable in r²SCAN or might become so, and the hybrid hasn't tested any other charge. The valence-band top is the perfect cell's highest level, moved by r²SCAN's step from its k-point to the true top, and the gap of 2.4 eV is DD-RSH-CAM's by our DFT code. DD-RSH-CAM's share of exact exchange falls from 100% at short range to 18% at long range, which is the inverse of the crystal's electronic permittivity, and is half way between at 0.4 Å. Where a band edge is made of d levels whose shell isn't full, DD-RSH-CAM's gap can be far too wide: by 1 to 3 eV in the monoxides from MnO to NiO (Liu et al., 2020, J. Phys.: Condens. Matter 32, 015502). In our tests it is 0.7 eV too wide in TiO₂, whose shell is empty, and in LiCoO₂, whose cobalt has no moment, it is 6.5 eV where HSE06 gives 4.2.", "Only the nearest neighbours are listed, so longer bonds may be left out.", "The remaining notes are on the crystal's structure and ground state.", "The gap in r²SCAN+rVV10 is typically 20 to 30% too narrow, by our tests."], "caution": "Some of these results are doubtful; see the notes after them.", "structure": {"cell": {"a": 6.346, "b": 6.54, "c": 7.294, "alpha": 66.94, "beta": 68.6, "gamma": 60.99}, "sites": [["Nb", "2i", 0.128, 0.2427, -0.0001], ["Se", "2i", 0.0837, 0.6048, 0.6672], ["Se", "2i", 0.2684, 0.4539, 0.1455], ["Cl", "2i", 0.1594, 0.9871, 0.7836], ["Cl", "2i", 0.4229, 0.8534, 0.2175]], "relaxed_in": "r²SCAN+rVV10", "starting_structure": "a measured one from the Crystallography Open Database"}, "values": {"host_band_gap_eV": 2.39, "stable_charges": [0], "further_charges_may_be_stable": true, "transition_levels": []}, "ground_state": {"method": "r²SCAN+rVV10", "program": "our DFT code", "energy_above_hull_meV_per_atom": 0, "magnetic_order": "none"}, "notes_on_the_results": {"notes": ["The study in r²SCAN has these doubts. At a charge of −2, but for the move of the conduction-band bottom to HSE06's, electrons are bound hardly more deeply than in the perfect crystal, if at all, and may lie on the host. So that charge isn't counted. The charge −1 misses being stable by 0.29 eV. But its electron is taken to move with the conduction-band bottom from r²SCAN to HSE06, which adds 0.36 eV, while those at −2 aren't, in much the same structure. So it may be stable, and its energy and levels aren't settled. Whether a charge more negative than 0 is stable isn't known, since that turns on an energy that this method can't give. The hybrid ran only on its structures, so a level beside a charge of −2 isn't settled here either.", "A charge of −1 or −2 isn't counted, since its last carriers may belong to the host, and stay near the defect only in so small a cell. But it may be a real state of the defect.", "As the Fermi level rises through the gap, the defect's charge seems to go from 0 to −1, then −2. (0/−1) isn't settled, and came out 2.06 eV above the valence-band top and 0.33 eV below the conduction-band bottom. (−1/−2) isn't settled, and came out 2.10 eV above the valence-band top and 0.28 eV below the conduction-band bottom. No positive state was found to be stable in the gap.", "Counting from the valence-band top, the study from r²SCAN+rVV10's energies, in HSE06's gap of 1.9 eV, has (0/−2) at 1.61 eV. That puts (0/−2) 0.26 eV below HSE06's conduction-band bottom. Not all of that study's levels are settled.", "At a charge of 0, one Se atom nearby moves 1.0 Å, to lie between two empty sites, and then has 2 Nb at 2.47 Å. At a charge of −1, with one unpaired electron and 84% of the atoms' spin on four Se, one Se atom nearby moves 1.0 Å, to lie between two empty sites, and then has 2 Nb at 2.47 Å. At a charge of −2, its nearest Se (at first 2.28 Å away) moves about 0.95 Å inwards, and its 2 nearest Nb (at first 2.62 Å away) move about 0.1 Å outwards.", "At a charge of −2, DD-RSH-CAM leaves a force of 0.8 eV/Å, net of any in the perfect cell, on an atom, so that state might gain up to some tenths of an eV by relaxing.", "That near the conduction-band bottom, and at so high a charge, (−1/−2) may not lie in the gap at all, given the error of the correction for the cell's size."]}, "run_times": {"this_property": ["Our DFT code, r²SCAN DFPT permittivity and Born charges with their ground state (10 atoms, 100 k-points, further k-points of its own for the field's response): 3.0 min on 4 vCPUs (Intel Xeon 6975P-C).", "Our DFT code, RPA@r²SCAN dielectric matrix at one q-point with its ground state (10 atoms, 4 k-points, 992 empty bands, 150 eV screening cutoff): 29 s on 16 vCPUs (AMD EPYC).", "Our DFT code, DD-RSH-CAM single point (10 atoms, 72 k-points): 4.0 min on 16 vCPUs (AMD EPYC).", "Our DFT code, DD-RSH-CAM's screened stand-in single point with band energies (10 atoms, 72 k-points, bands at 3 k-points): 5.5 min on 16 vCPUs (AMD EPYC).", "Our DFT code, r²SCAN single point, 2 runs (10 atoms): 7 s (48 k-points) and 22 s (180 k-points) on 4 vCPUs.", "Our DFT code, r²SCAN single point with band energies, 4 runs (10 atoms): from 10 s (100 k-points, bands at 4 k-points) to 38 s (48 k-points, bands at 190 k-points) on 4 vCPUs (Intel Xeon), summing to 90 s.", "Our DFT code, HSE06 single point with band energies (10 atoms, 72 k-points, bands at 3 k-points): 4.8 min on 16 vCPUs (Intel Xeon Platinum 8259CL).", "Our DFT code, r²SCAN DFPT Γ-point phonons, permittivity and Born charges with their ground state (10 atoms, 100 k-points, further k-points of its own for the field's response): 57 s on 16 vCPUs (AMD EPYC).", "pydefect, finite-size charge corrections, 13 runs: 2 s each on 4 vCPUs, summing to 26 s.", "Its runs, timed or not, include those on the perfect crystal, and the semilocal search for the defect's structures."]}}